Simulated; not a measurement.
{"material": "amorphous HfO₂", "defect": "S in place of Hf", "method": "These results are calculated by density functional theory, in the hybrid HSE06 unless a key names another functional. The film is modelled by 6 periodic cells, with no surface, which were chosen from 12 for a low energy and a wide gap. First the learned potential PET-MAD-S 1.6 quenched them from the melt at about 70 K/ps, with springs to keep hot anions from pairing. r²SCAN then aged each by keeping whichever of over 100 local disturbances lowered it, and r²SCAN+rVV10 relaxed it to zero stress. Plain r²SCAN then relaxed its atoms once more. Each site is a random Hf atom of a cell. The film only relaxes about the defect, and isn't melted or annealed with it, so an impurity that was there during growth may be bonded otherwise. Our plane-wave PAW DFT code relaxed each charge at fixed volume and spin, first in r²SCAN (500 eV) from distorted starts and from the neighbouring charges' structures, and then in HSE06 (450 eV) from the best of those, at Γ. Spin–orbit coupling and zero-point motion are left out. Charged cells have Kumagai and Oba's correction, and vertical levels that of Gake et al., both in our own code, with the film's dielectric constants from perturbation theory in r²SCAN, at Γ in one to three of its cells.", "known_error": "In our tests, mostly on vacancies, H and main-group guests in oxides and nitrides, a site's thermodynamic level in HSE06 moved by 0.05 eV in VASP at the same structures (root mean square), by 0.2 in a cell four times as large, and by 0.2 with 60% more starts, which moved a mean of six sites by 0.1. Most hardly moved, and a few by 1 eV or more. Those starts moved HSE06's vertical levels by 0.4 eV, and formation energies in both HSE06 and r²SCAN by 0.2, apart from two sites in Si₃N₄. Where we compared them, HSE06's gaps of such cells lay from about 1.5 eV under measured ones (SiO₂ and AlN) to about 1 over (Nb₂O₅), so whether a level near an edge is in a real film's gap isn't settled.", "check_against_measurements": "In HSE06, eleven vertical levels in amorphous oxides were 0.9 eV from measured absorption, photoemission and detrapping energies (root mean square), which misses our bar of 0.6, though an absorption also has the attraction that these leave out. The error in a change was 1.2 eV, against 2.1 for predicting none. HSE06's thermodynamic levels in two silicate glasses failed against redox potentials in melts: under 80% of pairs were in order, and changes were worse than predicting none. A melt compensates each charge and these cells don't, and the errors follow the defect's charge, by about 1 eV for each unit.", "definitions": "A level is the Fermi level at which two relaxed charges are equal in energy, whatever barrier lies between them. A vertical level keeps the atoms of its first charge, and has no attraction between electron and hole. Each method's edges are its own highest filled and lowest empty levels of the same cell with nothing added. They can be tail states, and they and the film's own traps can lie on the miscoordinated atoms that a fast quench leaves. U is the level at which a charge gains an electron less that at which it loses one. It is given only at sites where every carrier is on or beside the defect, and the spin on the S changes in both steps with no bond between anions made or broken, so its mean needn't be the difference of the mean levels. A carrier counts as spread if under about half of it lies in a sphere of 15 atoms' volume. So small a cell can't hold a shallow, hydrogen-like state. A state with no unpaired electron is spin-restricted. Each method has its own state of each charge, which is the lowest that it found, except that one with a spread carrier has to be 0.7 eV lower to count, and one with a carrier trapped elsewhere 0.5 eV. Charges that weren't tried can be lower, as the film itself can trap further carriers. A bond is any contact within 0.45 Å of the covalent radii's sum that no third atom bridges at over 80°. Formation energies have the Fermi level at the method's own valence edge, and exchange atoms with orthorhombic S₈ and hcp Hf. They leave out what the glass itself gained, where undoing the defect shows a gain. If the S held all the change, its formal valence would be the charge plus 4.", "charges_tried": ["+2", "+1", "0", "−1"], "sites": 6, "levels": [{"charges": "+2/+1", "above_valence_edge_in_hse06_ev": {"mean": 3.92, "standard_deviation": 0.21, "sites": 6}, "below_conduction_edge_in_hse06_ev": {"mean": 1.69, "standard_deviation": 0.14, "sites": 6}, "above_valence_edge_by_site_in_hse06_ev": [3.9, 3.56, 4.21, 3.99, 3.9, 3.98], "above_valence_edge_in_r2scan_ev": {"mean": 2.85, "standard_deviation": 0.21, "sites": 6}}, {"charges": "+1/0", "above_valence_edge_in_hse06_ev": {"mean": 1.14, "standard_deviation": 0.34, "sites": 6}, "below_conduction_edge_in_hse06_ev": {"mean": 4.47, "standard_deviation": 0.43, "sites": 6}, "above_valence_edge_by_site_in_hse06_ev": [1.51, 1.48, 0.6, 1.1, 0.99, 1.18], "above_valence_edge_in_r2scan_ev": {"mean": 0.5, "standard_deviation": 0.34, "sites": 6}}, {"charges": "0/−1", "above_valence_edge_in_hse06_ev": {"mean": 4.13, "standard_deviation": 0.36, "sites": 6}, "below_conduction_edge_in_hse06_ev": {"mean": 1.49, "standard_deviation": 0.32, "sites": 6}, "above_valence_edge_by_site_in_hse06_ev": [3.61, 4.06, 4.72, 4.03, 4.28, 4.05], "above_valence_edge_in_r2scan_ev": {"mean": 3.15, "standard_deviation": 0.35, "sites": 6}}, {"charges": "+2/0", "above_valence_edge_in_hse06_ev": {"mean": 2.53, "standard_deviation": 0.11, "sites": 6}, "below_conduction_edge_in_hse06_ev": {"mean": 3.08, "standard_deviation": 0.18, "sites": 6}, "above_valence_edge_by_site_in_hse06_ev": [2.7, 2.52, 2.41, 2.54, 2.44, 2.58], "above_valence_edge_in_r2scan_ev": {"mean": 1.68, "standard_deviation": 0.11, "sites": 6}}], "vertical_levels": [{"from_charge": "+1", "to_charge": "+2", "above_valence_edge_in_hse06_ev": {"mean": -0.08, "standard_deviation": 0.21, "sites": 6}, "below_conduction_edge_in_hse06_ev": {"mean": 5.7, "standard_deviation": 0.27, "sites": 6}, "above_valence_edge_by_site_in_hse06_ev": [0.14, 0.07, -0.08, -0.3, -0.37, 0.07], "notes_on_hse06": ["At 3 of the 6 sites it lies within the valence band."]}, {"from_charge": "+1", "to_charge": "0", "above_valence_edge_in_hse06_ev": {"mean": 3.05, "standard_deviation": 0.25, "sites": 6}, "below_conduction_edge_in_hse06_ev": {"mean": 2.57, "standard_deviation": 0.25, "sites": 6}, "above_valence_edge_by_site_in_hse06_ev": [3.1, 2.86, 3.26, 2.94, 2.73, 3.4]}, {"from_charge": "0", "to_charge": "+1", "above_valence_edge_in_hse06_ev": {"mean": 0.23, "standard_deviation": 0.29, "sites": 3}, "below_conduction_edge_in_hse06_ev": {"mean": 5.31, "standard_deviation": 0.32, "sites": 3}, "above_valence_edge_by_site_in_hse06_ev": [0.38, 0.41, null, -0.1, null, null], "notes_on_hse06": ["At 3 of the 6 sites there is no value, as a carrier lay away from the defect, the orbital nearest the gap wasn't the defect's, the changed state wasn't found on it, or a calculation failed. The mean leaves such sites out.", "At 1 of the 6 sites it lies within the valence band."]}, {"from_charge": "−1", "to_charge": "0", "above_valence_edge_in_hse06_ev": {"mean": 0.88, "standard_deviation": 0.24, "sites": 6}, "below_conduction_edge_in_hse06_ev": {"mean": 4.73, "standard_deviation": 0.27, "sites": 6}, "above_valence_edge_by_site_in_hse06_ev": [1.24, 0.64, 0.62, 0.98, 0.81, 1.01]}], "u_by_charge_in_hse06_ev": {"+1": {"mean": -2.78, "standard_deviation": 0.52, "sites": 6}, "0": {"mean": 2.98, "standard_deviation": 0.68, "sites": 6}}, "states_in_hse06": [{"charge": "+2", "sites_where_it_is_the_lowest_of_the_charges_tried_somewhere_in_the_gap": 6, "sites_by_unpaired_electrons": {"0": 6}, "bonds_of_the_added_S": {"O": {"mean_number": 4.0, "mean_length_angstrom": 1.47}}, "formation_energy_in_r2scan_ev": {"mean": 5.43, "standard_deviation": 0.79, "sites": 6}}, {"charge": "+1", "sites_by_where_its_carriers_lie": {"on or beside the defect": 6}, "sites_where_it_is_the_lowest_of_the_charges_tried_somewhere_in_the_gap": 0, "sites_by_unpaired_electrons": {"1": 6}, "sites_by_element_with_most_spin": {"S": 5, "O": 1}, "spin_on_the_added_S_where_the_state_has_unpaired_electrons": {"mean": 0.35, "standard_deviation": 0.03, "sites": 6}, "bonds_of_the_added_S": {"O": {"mean_number": 3.3, "mean_length_angstrom": 1.56}}, "formation_energy_in_r2scan_ev": {"mean": 8.29, "standard_deviation": 0.7, "sites": 6}}, {"charge": "0", "sites_by_where_its_carriers_lie": {"on or beside the defect": 6}, "sites_where_it_is_the_lowest_of_the_charges_tried_somewhere_in_the_gap": 6, "sites_by_unpaired_electrons": {"0": 6}, "bonds_of_the_added_S": {"O": {"mean_number": 3.0, "mean_length_angstrom": 1.55}}, "formation_energy_in_r2scan_ev": {"mean": 8.79, "standard_deviation": 0.98, "sites": 6}}, {"charge": "−1", "sites_by_where_its_carriers_lie": {"on or beside the defect": 6}, "sites_where_it_is_the_lowest_of_the_charges_tried_somewhere_in_the_gap": 6, "sites_by_unpaired_electrons": {"1": 6}, "sites_by_element_with_most_spin": {"S": 6}, "spin_on_the_added_S_where_the_state_has_unpaired_electrons": {"mean": 0.6, "standard_deviation": 0.02, "sites": 6}, "bonds_of_the_added_S": {"O": {"mean_number": 2.0, "mean_length_angstrom": 1.54}}, "formation_energy_in_r2scan_ev": {"mean": 11.94, "standard_deviation": 0.66, "sites": 6}}], "film": {"cells": 6, "atoms_in_a_cell": {"Hf": 36, "O": 72}, "atoms_of_all_its_cells_by_number_of_bonds_in_r2scan": {"Hf": {"5": 4, "6": 77, "7": 113, "8": 20, "9": 2}, "O": {"2": 9, "3": 265, "4": 152, "5": 6}}, "density_in_r2scan_rvv10_g_per_cm3": 9.64, "static_dielectric_constant_in_r2scan": 19.14, "electronic_dielectric_constant_in_r2scan": 4.52, "gap_in_hse06_ev": 5.62, "gap_in_r2scan_ev": 4.49, "cells_found_to_trap_one_hole_stably_with_nothing_added_in_hse06": "6 of 6", "level_of_that_hole_above_valence_edge_in_hse06_ev": {"mean": 1.0, "standard_deviation": 0.14, "sites": 6}, "cells_found_to_trap_one_electron_stably_with_nothing_added_in_hse06": "5 of 5", "level_of_that_electron_above_valence_edge_in_hse06_ev": {"mean": 5.04, "standard_deviation": 0.13, "sites": 5}}, "run_times": ["a batch of r²SCAN relaxations in our DFT code, 171 runs (108 atoms): 16 to 1,076 s each on 16 vCPUs (AMD EPYC, Intel Xeon).", "a batch of HSE06 relaxations in our DFT code, 36 runs (108 atoms): 60 to 583 s each on 16 vCPUs (AMD EPYC).", "a batch of HSE06 single points in our DFT code, 6 runs (108 atoms): 194 to 395 s each on 16 vCPUs (AMD EPYC)."]}